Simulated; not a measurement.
{"formula": "K2Li3F5", "space_group": "Amm2", "property": "Bader charges", "method": {"name": "r²SCAN, with Bader's analysis of the density", "program": "our DFT code", "known_error": "In our tests on over 100 crystals, our DFT code's and VASP's mean charges of an element differed by 0.01 e in the median, and by about 0.3 e at most, in perchlorates, where our DFT code's match a calculation with all the electrons."}, "notes": ["A Bader charge is not an oxidation state: in a salt it's usually smaller, and in an alloy it also counts how the atoms share the space.", "Our own script averages the atoms' charges, and gives any maximum of the density on a bond between two like atoms of a non-metal or metalloid to those atoms.", "The remaining notes are on the crystal's structure and ground state.", "The gap of a halide in r²SCAN is typically 25 to 35% too narrow, by our tests."], "values": {"mean_charges_e": {"K": 0.87, "Li": 0.91, "F": -0.9}, "mean_basin_volumes_Å3": {"K": 18.4, "Li": 3.1, "F": 16.6}}, "structure": {"cell": {"a": 3.517, "b": 3.928, "c": 18.874}, "sites": [["K", "2a", 0, 0, 0], ["K", "2b", 0.5, 0, 0.3598], ["Li", "2a", 0, 0, 0.1582], ["Li", "2a", 0, 0, 0.7566], ["Li", "2b", 0.5, 0, 0.604], ["F", "2a", 0, 0, 0.2542], ["F", "2a", 0, 0, 0.6523], ["F", "2a", 0, 0, 0.858], ["F", "2b", 0.5, 0, 0.112], ["F", "2b", 0.5, 0, 0.5008]], "relaxed_in": "r²SCAN", "starting_structure": "a calculated one from the Alexandria database"}, "ground_state": {"method": "r²SCAN", "program": "our DFT code", "energy_above_hull_meV_per_atom": 58, "magnetic_order": "none"}, "run_times": {"this_property": ["Our DFT code, r²SCAN single point with Bader charges (10 atoms, 288 k-points): 22 s on 4 vCPUs (Intel Xeon)."]}}